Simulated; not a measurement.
{"material": "amorphous Al₇₈Y₂₂ oxide", "family": "amorphous high-κ oxides", "design": {"base": "Al", "second": "Y", "second_percent": 22, "third": null, "third_percent": 0, "fourth": null, "fourth_percent": 0, "nitrogen": 0}, "nominal_atomic_percent": {"Al": 31.2, "O": 60.0, "Y": 8.8}, "method": "The learned potential PET-MAD-S 1.6 cooled 6 melts of about 100 atoms (starting temperature 3400 to 4100 K) at 76 to 90 K/ps, with its pressure corrected to DFT's, to 45% of their starting temperature, and then to 300 K in a few ps. r²SCAN+rVV10 then relaxed each glass's atoms and volume at 0 K. Springs kept the hot anions from pairing. So fast a quench leaves more disorder than a real glass has, and the composition may really crystallise or unmix. VASP then calculated the cells in r²SCAN+rVV10 at one k-point, without spin. A cell counts as relaxed if no force is over 0.15 eV/Å. A learned potential proposes how the ions follow a strain or a field, and directions in which it slides are pinned. That can leave one cell's modulus a fifth too high. The moduli are Voigt's averages, an upper bound. Neighbours are counted within 1.32 times the cation's usual distance to its three nearest anions, and their means are over the cations. The mean bond length averages each kind of bond's median. The formation energy is from the elements' crystals and molecules, whose runs had their own cutoff and k-meshes, with no correction. The electrons' responses are plain r²SCAN's. The spectrum is of independent electrons on a finer mesh, with the empty bands raised by HSE06's shift. Tauc's line is fitted where α is 30,000 to 200,000 per cm, and no gap is given where it ends well below the cells' lowest transitions. The index is at 633 nm, from ε∞ in a finite field, with that spectrum's dispersion.", "check_against_measurements": {"summary": "Against measurements on dense films and bulk glasses of oxides and oxynitrides, this method's mean error, and its root-mean-square error in a change, were: density 1% low and 5% (45 cases); Young's modulus 18% low and 21% (29 cases); index 1% high and 3% (34 cases); dielectric constant κ 3% low and 37% (76 cases); Tauc gap 13% low and 23% (31 cases, and 1 with no value). Over amorphous materials of all sorts, they were 1% high and 2% for 50 bond lengths, and 1% high and 13% for 53 coordination numbers. No formation energy or thermal conductivity was compared.", "properties": {"density": {"bar": "met", "least_change_taken_as_resolved": "12%"}, "Young's modulus": {"bar": "missed, with an error in a change of 21% (23% among films), against a bar of 11% and 64% for predicting no change", "least_change_taken_as_resolved": "26%"}, "refractive index": {"bar": "missed, with an error in a change of 4.1% among films, against a bar of 3.5% and 19% for predicting no change", "least_change_taken_as_resolved": "7%"}, "dielectric constant κ": {"bar": "missed, with an error in a change of 37% (45% among films), against a bar of 15% and 90% for predicting no change", "least_change_taken_as_resolved": "57%"}, "Tauc gap": {"bar": "missed, with an error in a change of 23%, against a bar of 9% and 39% for predicting no change", "least_change_taken_as_resolved": "26%"}, "mean bond length": {"bar": "missed, with an error in a change of 2.7% among films, against a bar of 2% and 22% for predicting no change", "least_change_taken_as_resolved": "4%"}, "mean coordination number": {"bar": "missed, with an error in a change of 13% (15% among films), against a bar of 10% and 69% for predicting no change", "least_change_taken_as_resolved": "17%"}}}, "density_g_per_cm3": {"mean": 3.611, "standard_error": 0.04, "cells": 6}, "youngs_modulus_gpa": {"mean": 128.782, "standard_error": 2.84, "cells": 6}, "refractive_index": {"mean": 1.729, "standard_error": 0.006, "cells": 4}, "static_dielectric_constant": {"mean": 9.499, "standard_error": 0.394, "cells": 4}, "tauc_gap_ev": {"mean": 5.668, "standard_error": 0.06, "cells": 4}, "mean_coordination": {"mean": 4.879, "standard_error": 0.037, "cells": 6}, "mean_bond_length_angstrom": {"mean": 1.941, "standard_error": 0.004, "cells": 6}, "formation_energy_ev_per_atom": {"mean": -3.364, "standard_error": 0.008, "cells": 6}, "reuss_lower_bound_on_youngs_modulus_gpa": 113.19, "neighbours": {"Al": {"O": {"number": 4.449, "median_distance_angstrom": 1.798}}, "O": {"Al": {"number": 2.311, "median_distance_angstrom": 1.798}, "Y": {"number": 0.942, "median_distance_angstrom": 2.293}}, "Y": {"O": {"number": 6.396, "median_distance_angstrom": 2.293}}}, "spectrum": {"note": "Near and below the gap it includes the defect states that so fast a quench leaves.", "photon_energy_ev": [4.7, 5.2, 5.7, 6.2, 6.7, 7.2, 7.7, 8.2, 8.7], "epsilon_2": [0.001, 0.002, 0.046, 0.131, 0.314, 0.661, 1.065, 1.627, 2.124]}, "notes_on_the_results": {"remarks": ["HSE06's highest filled and lowest empty levels at Γ, which may be a defect's, lie 5.47, 5.38, 4.88, 4.80 eV apart in the cells. It puts the six levels on each side of the gap 1.15 eV further apart, on average, than r²SCAN does.", "Tauc's line is fitted to the cells' mean r²SCAN spectrum of independent electrons, raised by that much, where α is 30,000 to 200,000 cm⁻¹. α first reaches 10,000 cm⁻¹ at 5.95 eV and 100,000 cm⁻¹ at 7.15 eV.", "The cells' own indices are 1.738, 1.734, 1.713, 1.730, and those cells' mean density is 3.559 g/cm³."]}, "run_times": ["melt and quench on the learned potential PET-MAD-S 1.6, 5 runs (100 atoms): 2,880 to 4,366 s each on 4 vCPUs (AMD EPYC, Intel Xeon).", "r²SCAN+rVV10 relaxation in VASP, 6 runs (100 atoms): 228 to 473 s each on 16 vCPUs (AMD EPYC, Intel Xeon).", "r²SCAN response to a field in VASP, 4 runs (100 atoms): 593 to 1,290 s each on 16 vCPUs (AMD EPYC, Intel Xeon).", "r²SCAN+rVV10 force constants in VASP, 4 runs (100 atoms): 442 to 601 s each on 16 vCPUs (AMD EPYC, Intel Xeon).", "r²SCAN+rVV10 elastic constants in VASP, 6 runs (100 atoms): 606 to 887 s each on 16 vCPUs (AMD EPYC, Intel Xeon).", "HSE06 levels in VASP, 4 runs (100 atoms): 138 to 214 s each on 16 vCPUs (AMD EPYC, Intel Xeon).", "r²SCAN optical spectrum in VASP, 4 runs (100 atoms): 358 to 426 s each on 16 vCPUs (AMD EPYC).", "melt and quench on the learned potential PET-MAD-S 1.6 (with VASP's single points, to correct its pressure) (100 atoms): 5,497 s on 4 vCPUs (AMD EPYC)."]}